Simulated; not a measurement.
{"formula": "BaLa2Ag", "space_group": "P4mm", "property": "optical response and colour of a metal", "method": {"name": "r²SCAN", "program": "dft", "known_error": "In our tests on 21 metals, its reflectance near 633 nm missed the measured one by 4 percentage points in the median, but by 19 to 28 in copper, TiN and AuAl₂, and in an earlier test by 38 in VN."}, "notes": ["The spectrum is that of independent particles, without local fields or spin–orbit coupling. The free electrons' damping isn't calculated, but taken as 0.1 eV. The transitions between bands are smeared by 0.1 eV, and their lifetimes, which would smooth peaks and dips, are left out.", "A reflectance is a flat surface's at normal incidence, and the colour is that of its mirror reflection in daylight. They and ε are means over polarisations. The film is free-standing and has that mean ε, and the sunlight is AM1.5G. The sphere is far smaller than the wavelength, and a value for a range is a mean over photon energy.", "r²SCAN puts the filled d bands of Ag too high, so any transitions from them begin too low, in a true metal by some tenths of an eV. These are the figures of the magnetic order that is given, and can change much with that order. The plasma energy and colour can be far off if the moments are false. r²SCAN misplaces the f levels of La, so the transitions from or to them are unreliable.", "The lowest plasmon is taken as the first energy at which ε₁ rises through zero with an ε₂ under 2, or under 5 if that zero is sharp. The strongest peak of energy loss can lie far higher. Over 8 eV ε₁ often grazes zero, so the plasmon can be many eV wide, and another zero could have counted. Its energy hasn't been tested against measurement.", "The remaining notes are on the crystal's structure and ground state.", "r²SCAN can give a metal moments that are too large, or that the real one lacks, and can choose the wrong order."], "caution": "The crystal's structure or ground state is in some doubt; see the notes after the results.", "values": {"unscreened_plasma_energy_of_free_electrons_eV": 3.0, "least_unscreened_plasma_energy_over_polarisations_eV": 2.57, "polarisation_of_plasmon_and_onset": "across c", "lowest_plasmon_eV": 9.23, "interband_onset_eV": null, "reflectance_percent": {"450 nm": 54, "550 nm": 60, "633 nm": 62, "650 nm": 63}, "permittivity_at_633_nm": {"ε1": -8.4, "ε2": 15}, "interband_ε2": {"0.5 eV": 61, "0.75 eV": 42, "1 eV": 37, "1.25 eV": 31, "1.5 eV": 23, "2 eV": 14, "3 eV": 7.2, "5 eV": 3.5}, "plasmonic_quality_−ε1/ε2_at_633_nm": 0.56, "colour_CIELAB": {"L*": 81, "a*": 1, "b*": 5, "C*": 5}, "sunlight_absorbed_by_an_opaque_piece_percent": 39, "daylight_through_a_10_nm_film_percent": 34, "width_of_hyperbolic_range_eV": 0.0, "absorption_of_a_small_sphere_in_water_um2_per_um3": {"400 to 700 nm": 26, "700 to 1350 nm": 5.3}, "mean_interband_ε2_from_800_to_2500_nm": 38}, "structure": {"cell": {"a": 3.92, "c": 9.839}, "sites": [["Ba", "1a", 0, 0, 0], ["La", "1a", 0, 0, 0.3965], ["La", "1b", 0.5, 0.5, 0.6468], ["Ag", "1b", 0.5, 0.5, 0.2304]], "relaxed_in": "r²SCAN", "starting_structure": "a calculated one from the Alexandria database"}, "ground_state": {"method": "r²SCAN", "program": "dft", "energy_above_hull_meV_per_atom": 52, "magnetic_order": "ferromagnetic", "kind_of_order_is_decided_in_this_method": false}, "notes_on_the_results": {"notes": ["The free electrons' plasma energy is 3.00 eV (3.2 across c and 2.6 along c). The plasmon is given for light polarised across c, where the crystal conducts best. With the transitions between bands, the lowest plasmon lies at 9.23 eV, where that polarisation's ε₁ rises through zero and ε₂, with the free electrons' part, is 0.67.", "Up to 8 eV, the mean ε₂ of the transitions between bands has a local peak of 62 at 0.5 eV. For light polarised across c, the ε₂ of the transitions between bands is already over 1 at 0.3 eV, the lowest energy that is looked at, so no onset is given. A clear window, in which it stays under 1 just above the plasmon, is looked for only where the plasmon lies under 5 eV.", "At 633 nm, depending on the polarisation, it reflects 64% across c and 58% along c, a contrast of 6 points.", "Between 0.5 and 5 eV, a small sphere of it in water absorbs with its most prominent peak at 4.52 eV, where its cross-section for each volume is 115 μm² per μm³ and ε is −1.6 + 2.8i for the polarisation that absorbs most. The sphere's plasmon needs ε₁ near −3.5 and a small ε₂.", "From 0.33 eV to 0.91 eV, ε₁ is negative for one polarisation and positive for another. But to count as hyperbolic it has to be larger in size than ε₂ in both, and no such range is 0.05 eV wide. Within that stretch it comes nearest at 0.68 eV, where ε is −18 + 48i across c and 19 + 50i along c.", "The remaining notes are on the crystal's structure and ground state.", "The magnetic order is undecided, since the lowest states are too close to rank with confidence."]}, "run_times": {"this_property": ["r²SCAN single point with independent-particle optics (4 atoms, 1,568 k-points, 784-point k-mesh for the optics, 98 bands, k·p interpolation between the k-points, spin-polarised): 5.0 min on 4 vCPUs (AMD EPYC)."]}}